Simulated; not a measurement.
{"case": "Ni in place of Co at the interface of CoSi₂(001) on Si(001), sevenfold", "method": "The results below are calculated by density functional theory, and not measured. Each follows the name of its functional. The learned potential PET-MAD relaxed 188 starting structures. From its lowest and displacements of the best, r²SCAN in our DFT code (PAW, 500 eV, Gaussian smearing of 0.1 eV) relaxed 14 to 0.02 eV/Å on a shifted 3×3 k-mesh, and gave the listed sites' values on 6×6. The slab has a dipole correction. Its two ends are held, at the distance that PET-MAD's relaxation or else the clean cell gave, unless r²SCAN's stress across it was over 0.3 GPa and so reset that. HSE06, also in our DFT code, ran on the whole cell at r²SCAN's structures. Its value is its difference from r²SCAN on 4×4, added to r²SCAN's. Taking that on 3×3 instead moves the energies and shifts that are given by up to 0.05 eV. For 3 of HSE06's sites our DFT code warned that a state with a gap or unpaired electrons might lie lower, which wasn't pursued. Band edges are the bulk crystal's in the same functional, placed in the cell by the potential at its atoms. For the lower density, only each region's lowest site, and any undistorted rival of a distorted one, were relaxed again by r²SCAN in a wider cell, with spin where they had it and values on 3×3. The meshes leave a change of under about 0.03 eV between the densities unresolved. A site has spin only where a moment is given. Nothing has spin–orbit coupling.", "check_against_measurements": "This method failed its check against measurements: r²SCAN missed 14 segregation and partition energies at silicides and germanides by 0.46 eV (root mean square), against 0.28 eV for guessing zero, though nearly all of those rest on one study each and about half weren't at equilibrium. Its shifts at the lowest site missed 22 measured changes in the effective barrier, mostly at unknown densities of dopant, by 0.26 eV, against 0.29 eV for guessing no change, and had the right sign for only 11 of the 15 that were 0.1 eV or more. No measurement tested the segregation energy from the semiconductor's interior, which site is lowest, the barriers themselves, or any value in HSE06 or at the lower density.", "numerical_checks": "In 24 cases at contacts, r²SCAN single points in VASP came within 0.08 eV of our DFT code's for one segregation energy each and any shift, and a finer k-mesh moved those by up to 0.04 eV. A longer search found no lower site for that energy but for a form of Se in Si that only a dense sheet can take. A slab thinner by a fifth moved four dopants' energies at one contact by up to 0.07 eV from the semiconductor's interior and 0.13 eV from the metal's.", "limits": "This is one ordered interface at 0 K, with one dopant atom in each cell. It has no steps, dislocations, vacancies, clusters or second phases, which can dominate a real sample, and nothing tests whether so much of the dopant would dissolve.", "interface": "Calculated figures here are r²SCAN's, unless another method is named. CoSi₂ (fluorite type, space group Fm-3m, with a = 5.32 Å before straining) is laid with its (001) face on Si(001), and its [1 0 0] direction along the semiconductor's [1 0 0]. The semiconductor has r²SCAN's own lattice, and the contact is strained to fit it, by +2.4% both along that direction and across it. That leaves it under a mean tension of 3.8 GPa, which a relaxed film lacks. That stress lowers a dopant's energy inside the contact by about 0.12 eV for each 5 Å³ that it adds, and does the opposite for one that shrinks the crystal. The Si ends in a plane of 4 Si, with 2 bonds between those atoms. The next plane has 4 Co, and the one over it 8 Si. The bonds from the semiconductor to the contact, up to 1.2 times the sum of the covalent radii, are 12 Si–Co of 2.31 to 2.33 Å and 4 Si–Si of 2.48 Å. Each Co atom at the interface has seven Si neighbours. The slab has 30 Å of the semiconductor under 14 Å of the contact. The contact's far face is held on the strained crystal's sites, and is bare. Hydrogen closes every bond of the semiconductor's far face. The learned potential PET-MAD searched over where each crystal ends and how the two lie, with single atoms of Co and Si added or removed, and r²SCAN relaxed 10 of its lowest structures. This one was picked for its whole plane of sevenfold Co, and lay about 0.1 J/m² over the lowest. Short anneals with that potential then found no lower arrangement of the same atoms. The search may have missed a lower structure, and kept only abrupt ones, so any mixing or further reaction of the two crystals is left out. The structure wasn't compared with a measured one.", "definitions": "The segregation energy is that of the cell with Ni on the lowest site found at the interface, less that with it on the lowest found in one side's interior, both in place of Co. It is negative where the dopant prefers the interface, which reaches from about 3.8 Å under the boundary to 3.8 Å over it. The boundary is the height at which Si, below, meets CoSi₂. The energies in sites count from that lowest site at the interface. Every cell is neutral and has one dopant, so in an interior too the dopants form a sheet. Its carriers can pass to the other side, 1 to 2 nm away, so that reference isn't a bulk crystal's at a set Fermi level. The shift is the doped cell's barrier for electrons less the clean cell's, from the electrostatic potential at the deep atoms of each side, so that it includes any band bending in the first 1 to 2 nm. The barrier for holes changes by as much the other way. A barrier lies between the Fermi level and a band edge of bulk Si, and is negative where the Fermi level is in that band. Ni was also tried in place of Si or as an interstitial, with DFT only where the potential put that near the lowest. Sites that replace different atoms are compared at the chemical potentials that the crystals Si and CoSi₂ set.", "warnings": ["In r²SCAN the fit leaves CoSi₂ under a mean tension of 3.8 GPa, which can move a misfitting dopant's energy there by tenths of an eV from a relaxed film's."], "dopant_density_in_1e14_per_cm2": 1.69, "segregation_energy_eV": {"from the interior of CoSi₂": {"r2SCAN": -0.18, "HSE06": -0.26}}, "electron_barrier_shift_eV": {"r2SCAN": -0.03, "HSE06": -0.02}, "lowest_site_at_the_interface": {"relaxed_in": "r2SCAN", "place": "the first atomic layer of CoSi₂", "sort": "in place of Co", "height_over_the_boundary_A": 0.5, "neighbours": "7 Si at 2.33 to 2.37 Å", "replaces_atom": 101}, "barriers_eV": {"r2SCAN": {"clean": {"for electrons": 0.49, "for holes": 0.28}, "doped": {"for electrons": 0.46, "for holes": 0.31}}, "HSE06": {"clean": {"for electrons": 0.68, "for holes": 0.47}, "doped": {"for electrons": 0.66, "for holes": 0.49}}}, "at_a_lower_density_in_r2SCAN": {"dopant_density_in_1e14_per_cm2": 0.84, "segregation_energy_eV": {"from the interior of CoSi₂": -0.1}, "electron_barrier_shift_eV": -0.02, "neighbours_at_the_interface": "7 Si at 2.33 to 2.38 Å"}, "over_all_sorts_of_site_in_r2SCAN": {"lowest_sort": {"at the interface": "in place of Co", "inside Si": "as an interstitial", "inside CoSi₂": "in place of Co"}, "segregation_energy_eV": {"from the interior of Si": -2.36, "from the interior of CoSi₂": -0.18}, "electron_barrier_shift_eV": -0.03}, "sites": [{"relaxed_in": "r2SCAN", "place": "the interior of Si", "sort": "as an interstitial", "height_over_the_boundary_A": -17.3, "neighbours": "6 Si at 2.29 to 2.36 Å", "counts_as_the_interface": false, "energy_eV": {"r2SCAN": 2.36}}, {"relaxed_in": "r2SCAN", "place": "the first atomic layer of CoSi₂", "sort": "in place of Co", "height_over_the_boundary_A": 0.5, "neighbours": "7 Si at 2.33 to 2.37 Å", "replaces_atom": 101, "counts_as_the_interface": true, "energy_eV": {"r2SCAN": 0.0, "HSE06": 0.0}, "electron_barrier_shift_eV": {"r2SCAN": -0.03, "HSE06": -0.02}}, {"relaxed_in": "r2SCAN", "place": "the third atomic layer of CoSi₂", "sort": "in place of Co", "height_over_the_boundary_A": 3.1, "neighbours": "8 Si at 2.33 to 2.37 Å", "replaces_atom": 111, "counts_as_the_interface": true, "energy_eV": {"r2SCAN": 0.15, "HSE06": 0.2}, "electron_barrier_shift_eV": {"r2SCAN": 0.02, "HSE06": 0.02}}, {"relaxed_in": "r2SCAN", "place": "the third atomic layer of CoSi₂", "sort": "in place of Co", "height_over_the_boundary_A": 3.2, "neighbours": "8 Si at 2.33 to 2.36 Å", "replaces_atom": 104, "counts_as_the_interface": true, "energy_eV": {"r2SCAN": 0.15}, "electron_barrier_shift_eV": {"r2SCAN": 0.01}}, {"relaxed_in": "r2SCAN", "place": "the interior of CoSi₂", "sort": "in place of Co", "height_over_the_boundary_A": 8.3, "neighbours": "8 Si at 2.34 to 2.36 Å", "replaces_atom": 131, "counts_as_the_interface": false, "energy_eV": {"r2SCAN": 0.18, "HSE06": 0.26}}], "change_in_an_electrons_potential_energy": {"about": "In r²SCAN, with the dopant on that lowest site: the median over the other atoms in slices of 4 Å, against the deep atoms of Si.", "height_over_the_boundary_A": [-30, -26, -22, -18, -14, -10, -6, -2, 2, 6, 10, 14], "eV": [0.0, 0.0, 0.0, 0.0, 0.0, 0.0, 0.0, 0.0, -0.01, 0.02, 0.02, 0.03]}, "structures": {"about": "Cartesian positions in Å, both relaxed in r²SCAN. The doped one has the lowest site at the interface, and began from PET-MAD's relaxed structure. Atoms count from 1.", "cell": [[7.6993, 0.0, 0.0], [0.0, 7.6993, 0.0], [0.0, 0.0, 59.48]], "boundary_z": 38.18, "held_atoms": [1, 2, 9, 10, 17, 18, 25, 26, 33, 34, 35, 36, 37, 38, 39, 40, 146, 147, 148, 154, 155, 156, 162, 163, 164, 170, 171, 172], "clean": ["Si 1.599 5.771 7.873", "Si 1.946 7.696 9.159", "Si 3.868 3.846 10.517", "Si 3.832 5.771 11.877", "Si 5.757 1.921 13.237", "Si 5.760 3.846 14.598", "Si 7.685 7.695 15.959", "Si 7.686 1.921 17.321", "Si 1.598 1.921 7.873", "Si 1.947 3.846 9.159", "Si 3.867 7.696 10.517", "Si 3.832 1.921 11.877", "Si 5.757 5.771 13.238", "Si 5.760 7.696 14.598", "Si 7.686 3.845 15.959", "Si 7.686 5.770 17.320", "Si 5.449 5.771 7.873", "Si 5.796 7.695 9.159", "Si 0.018 3.846 10.518", "Si 7.681 5.771 11.877", "Si 1.907 1.921 13.237", "Si 1.911 3.846 14.598", "Si 3.836 7.695 15.959", "Si 3.837 1.921 17.321", "Si 5.449 1.921 7.873", "Si 5.797 3.846 9.158", "Si 0.018 7.695 10.518", "Si 7.681 1.921 11.877", "Si 1.907 5.771 13.238", "Si 1.911 7.696 14.598", "Si 3.836 3.845 15.959", "Si 3.837 5.770 17.320", "H 0.125 5.770 7.671", "H 2.165 5.771 6.500", "H 2.165 1.922 6.500", "H 0.125 1.922 7.671", "H 3.975 5.770 7.671", "H 6.015 5.771 6.500", "H 3.975 1.921 7.671", "H 6.015 1.921 6.500", "Si 1.912 5.770 18.681", "Si 1.913 7.694 20.043", "Si 3.838 3.846 21.404", "Si 3.840 5.770 22.767", "Si 5.765 1.920 24.123", "Si 5.766 3.842 25.487", "Si 7.691 7.698 26.848", "Si 7.692 1.920 28.217", "Si 1.918 5.770 29.559", "Si 1.920 7.683 30.931", "Si 3.845 3.857 32.292", "Si 1.912 1.920 18.682", "Si 1.913 3.846 20.042", "Si 3.838 7.694 21.404", "Si 3.840 1.920 22.763", "Si 5.765 5.770 24.129", "Si 5.766 7.697 25.487", "Si 7.691 3.841 26.848", "Si 7.692 5.770 28.201", "Si 1.918 1.920 29.581", "Si 1.920 3.857 30.931", "Si 3.845 7.683 32.292", "Si 5.762 5.770 18.681", "Si 5.763 7.694 20.043", "Si 7.688 3.846 21.404", "Si 7.689 5.770 22.767", "Si 1.915 1.920 24.123", "Si 1.916 3.842 25.487", "Si 3.841 7.699 26.848", "Si 3.843 1.920 28.217", "Si 5.768 5.770 29.559", "Si 5.769 7.682 30.931", "Si 7.694 3.857 32.292", "Si 5.762 1.921 18.682", "Si 5.763 3.846 20.043", "Si 7.688 7.694 21.404", "Si 7.689 1.920 22.763", "Si 1.915 5.770 24.128", "Si 1.916 7.697 25.487", "Si 3.842 3.841 26.848", "Si 3.843 5.770 28.201", "Si 5.768 1.920 29.581", "Si 5.769 3.857 30.931", "Si 7.694 7.683 32.292", "Si 3.846 5.770 33.680", "Si 5.771 1.920 34.978", "Si 5.773 3.821 36.381", "Si 7.698 0.709 37.637", "Si 3.846 1.920 33.625", "Si 5.771 5.770 35.058", "Si 5.773 0.019 36.381", "Si 7.698 3.131 37.637", "Si 7.696 5.770 33.680", "Si 1.921 1.920 34.978", "Si 1.923 3.821 36.381", "Si 3.848 0.709 37.637", "Si 7.696 1.920 33.625", "Si 1.921 5.770 35.058", "Si 1.923 0.019 36.381", "Si 3.848 3.131 37.637", "Co 5.773 3.785 38.724", "Si 7.698 3.821 40.020", "Si 5.776 5.769 39.961", "Co 3.849 1.920 41.366", "Si 5.774 1.919 42.620", "Si 3.850 3.871 42.597", "Co 1.926 7.679 43.889", "Co 5.773 0.054 38.724", "Si 7.698 0.018 40.020", "Si 5.774 1.920 40.096", "Co 3.851 5.769 41.255", "Si 5.775 5.769 42.556", "Si 3.850 7.667 42.597", "Co 1.926 3.858 43.888", "Co 1.924 3.786 38.724", "Si 3.849 3.821 40.020", "Si 1.926 5.769 39.961", "Co 7.699 1.919 41.366", "Si 1.925 1.919 42.620", "Si 7.700 3.871 42.597", "Co 5.775 7.679 43.889", "Co 1.924 0.054 38.724", "Si 3.849 0.018 40.020", "Si 1.925 1.920 40.096", "Co 7.700 5.769 41.256", "Si 1.926 5.769 42.556", "Si 7.700 7.667 42.597", "Co 5.775 3.858 43.888", "Si 3.850 -0.003 45.192", "Si 1.925 1.919 45.200", "Co 7.700 5.769 46.493", "Si 3.850 3.841 45.192", "Si 1.925 5.769 45.202", "Co 7.700 1.919 46.500", "Si 7.700 -0.003 45.192", "Si 5.775 1.919 45.200", "Co 3.850 5.769 46.493", "Si 7.700 3.841 45.192", "Si 5.775 5.769 45.202", "Co 3.850 1.919 46.500", "Si 1.925 5.768 47.794", "Si 7.699 7.688 47.800", "Co 5.775 3.844 49.102", "Si 7.699 3.842 50.396", "Si 5.774 5.768 50.394", "Co 3.849 1.918 51.686", "Si 5.774 1.919 52.980", "Si 3.849 3.843 52.980", "Si 1.925 1.919 47.794", "Si 7.699 3.849 47.800", "Co 5.775 7.693 49.102", "Si 7.699 7.694 50.396", "Si 5.774 1.919 50.393", "Co 3.849 5.768 51.686", "Si 5.774 5.768 52.980", "Si 3.849 7.693 52.980", "Si 5.775 5.768 47.794", "Si 3.850 7.688 47.800", "Co 1.925 3.844 49.102", "Si 3.850 3.842 50.396", "Si 1.924 5.768 50.394", "Co 0.000 1.918 51.686", "Si 1.924 1.919 52.980", "Si 0.000 3.843 52.980", "Si 5.775 1.919 47.795", "Si 3.850 3.849 47.800", "Co 1.925 7.693 49.102", "Si 3.850 7.694 50.396", "Si 1.924 1.919 50.393", "Co 0.000 5.768 51.686", "Si 1.924 5.768 52.980", "Si 0.000 7.693 52.980"], "doped": ["Si 1.599 5.771 7.833", "Si 1.946 7.696 9.119", "Si 3.868 3.847 10.479", "Si 3.831 5.772 11.841", "Si 5.757 1.922 13.203", "Si 5.759 3.847 14.565", "Si 7.685 7.698 15.927", "Si 7.685 1.923 17.290", "Si 1.598 1.921 7.834", "Si 1.947 3.846 9.119", "Si 3.867 7.696 10.480", "Si 3.832 1.922 11.841", "Si 5.756 5.772 13.203", "Si 5.760 7.697 14.565", "Si 7.685 3.848 15.927", "Si 7.685 5.773 17.289", "Si 5.449 5.771 7.833", "Si 5.796 7.695 9.119", "Si 0.018 3.847 10.480", "Si 7.681 5.772 11.841", "Si 1.907 1.922 13.202", "Si 1.910 3.847 14.565", "Si 3.835 7.698 15.927", "Si 3.835 1.923 17.290", "Si 5.449 1.921 7.833", "Si 5.797 3.846 9.119", "Si 0.017 7.696 10.480", "Si 7.681 1.922 11.841", "Si 1.907 5.772 13.203", "Si 1.910 7.697 14.565", "Si 3.835 3.848 15.927", "Si 3.835 5.773 17.289", "H 0.125 5.770 7.631", "H 2.165 5.771 6.460", "H 2.165 1.922 6.461", "H 0.125 1.922 7.631", "H 3.975 5.770 7.631", "H 6.015 5.771 6.460", "H 3.975 1.921 7.631", "H 6.015 1.921 6.460", "Si 1.911 5.773 18.652", "Si 1.912 7.698 20.015", "Si 3.837 3.850 21.378", "Si 3.837 5.774 22.742", "Si 5.762 1.925 24.100", "Si 5.763 3.847 25.465", "Si 7.688 7.704 26.828", "Si 7.689 1.926 28.198", "Si 1.915 5.775 29.542", "Si 1.915 7.689 30.915", "Si 3.840 3.863 32.279", "Si 1.911 1.924 18.653", "Si 1.912 3.849 20.015", "Si 3.837 7.698 21.378", "Si 3.837 1.925 22.738", "Si 5.762 5.775 24.105", "Si 5.763 7.702 25.466", "Si 7.688 3.847 26.828", "Si 7.689 5.775 28.183", "Si 1.915 1.926 29.564", "Si 1.915 3.862 30.916", "Si 3.841 7.691 32.277", "Si 5.761 5.773 18.652", "Si 5.761 7.698 20.015", "Si 7.686 3.850 21.378", "Si 7.687 5.774 22.742", "Si 1.913 1.925 24.100", "Si 1.913 3.848 25.465", "Si 3.838 7.704 26.828", "Si 3.839 1.926 28.198", "Si 5.764 5.776 29.543", "Si 5.765 7.691 30.914", "Si 7.690 3.863 32.279", "Si 5.761 1.924 18.653", "Si 5.761 3.849 20.015", "Si 7.686 7.698 21.378", "Si 7.687 1.925 22.739", "Si 1.913 5.775 24.105", "Si 1.913 7.703 25.466", "Si 3.838 3.847 26.828", "Si 3.839 5.775 28.183", "Si 5.764 1.928 29.563", "Si 5.765 3.863 30.916", "Si 7.690 7.691 32.277", "Si 3.842 5.778 33.666", "Si 5.766 1.914 34.966", "Si 5.767 3.821 36.360", "Si 7.690 0.720 37.644", "Si 3.840 1.926 33.615", "Si 5.766 5.777 35.047", "Si 5.767 0.020 36.382", "Si 7.699 3.136 37.616", "Si 7.690 5.778 33.666", "Si 1.917 1.930 34.972", "Si 1.918 3.843 36.365", "Si 3.846 0.720 37.644", "Si 7.692 1.926 33.614", "Si 1.917 5.791 35.043", "Si 1.918 0.032 36.382", "Si 3.836 3.137 37.616", "Ni 5.768 3.839 38.719", "Si 7.722 3.830 40.018", "Si 5.770 5.820 39.996", "Co 3.846 1.918 41.333", "Si 5.770 1.915 42.602", "Si 3.846 3.853 42.599", "Co 1.921 7.685 43.882", "Co 5.768 0.027 38.714", "Si 7.699 -0.008 40.010", "Si 5.769 1.884 40.064", "Co 3.848 5.758 41.281", "Si 5.770 5.766 42.564", "Si 3.845 7.673 42.590", "Co 1.921 3.847 43.883", "Co 1.918 3.837 38.700", "Si 3.814 3.831 40.018", "Si 1.920 5.775 39.978", "Co 7.693 1.918 41.333", "Si 1.920 1.914 42.592", "Si 7.695 3.853 42.599", "Co 5.771 7.683 43.885", "Co 1.918 0.013 38.709", "Si 3.838 -0.008 40.010", "Si 1.920 1.916 40.035", "Co 7.691 5.758 41.281", "Si 1.920 5.767 42.558", "Si 7.697 7.673 42.590", "Co 5.771 3.847 43.885", "Si 3.846 -0.003 45.187", "Si 1.922 1.917 45.193", "Co 7.697 5.767 46.486", "Si 3.845 3.836 45.188", "Si 1.922 5.766 45.193", "Co 7.697 1.917 46.499", "Si 7.696 -0.003 45.187", "Si 5.772 1.916 45.195", "Co 3.847 5.767 46.486", "Si 7.697 3.836 45.188", "Si 5.772 5.766 45.195", "Co 3.846 1.917 46.499", "Si 1.922 5.769 47.788", "Si 7.697 7.686 47.797", "Co 5.773 3.844 49.100", "Si 7.698 3.842 50.394", "Si 5.774 5.767 50.394", "Co 3.849 1.918 51.686", "Si 5.774 1.919 52.980", "Si 3.850 3.843 52.980", "Si 1.922 1.918 47.792", "Si 7.697 3.848 47.797", "Co 5.773 7.690 49.101", "Si 7.698 7.694 50.394", "Si 5.774 1.918 50.394", "Co 3.849 5.768 51.686", "Si 5.774 5.768 52.980", "Si 3.850 7.693 52.980", "Si 5.772 5.766 47.788", "Si 3.848 7.686 47.797", "Co 1.923 3.845 49.099", "Si 3.848 3.842 50.394", "Si 1.924 5.768 50.393", "Co 0.000 1.918 51.686", "Si 1.924 1.919 52.980", "Si 0.000 3.843 52.980", "Si 5.772 1.917 47.792", "Si 3.848 3.848 47.797", "Co 1.923 7.691 49.100", "Si 3.848 7.694 50.394", "Si 1.924 1.918 50.393", "Co 0.000 5.768 51.686", "Si 1.924 5.768 52.980", "Si 0.000 7.693 52.980"]}, "run_times": ["r²SCAN relaxation in our DFT code, 17 runs (172 to 344 atoms): 219 to 900 s each on 16 vCPUs (AMD EPYC).", "search of the dopant's sites with the learned potential PET-MAD (172 atoms): 721 s on 16 vCPUs (AMD EPYC).", "r²SCAN single point in our DFT code, 19 runs (2 to 344 atoms): 3 to 720 s each on 16 vCPUs (AMD EPYC).", "run in our DFT code that needed a larger machine (173 atoms): 531 s on 16 vCPUs (AMD EPYC).", "r²SCAN relaxation in our DFT code (173 atoms): 307 s on 32 vCPUs (AMD EPYC).", "run in our DFT code that needed a larger machine, 4 runs (172 atoms): 415 to 458 s each on 32 vCPUs (AMD EPYC).", "HSE06 single point in our DFT code, 4 runs (172 atoms): 417 to 1,164 s each on 60 vCPUs (Intel Xeon).", "HSE06 single point in our DFT code, 4 runs (172 atoms): 303 to 389 s each on 32 vCPUs (AMD EPYC).", "r²SCAN band edges of a bulk crystal in our DFT code, 2 runs (2 atoms): 5 s each on 16 vCPUs (AMD EPYC).", "HSE06 band edges of a bulk crystal in our DFT code (2 atoms): 7 s on 16 vCPUs (AMD EPYC)."]}